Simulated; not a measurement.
{"formula": "Cs2RbMnCl6", "space_group": "I4/mmm", "property": "magnetic ground state among collinear orders", "method": {"name": "r²SCAN+U+rVV10 (U = 1.7 eV on Mn)", "program": "dft", "known_error": "On oxides and halides with a U in our tests, it told rightly whether a magnet has a net moment or is an antiferromagnet in 158 of 184, missed measured ordered moments by 0.3 μB on average, and gave an order to 10 of 11 that really have none. Its competing phases and elements may have used any of our builds. Put on one zero, their energies agreed within 0.13 meV per atom in nine of ten, but about one magnetic run in fifty ended in another state."}, "notes": ["The moments are spins alone, and a site's is that within a sphere whose radius is about 0.4 of its atom's shortest bond.", "A label such as Cl1 counts that element's sites, in the structure's order.", "In our tests on five chlorides and bromides, the gap in r²SCAN with a U was up to 1.5 eV too narrow."], "caution": "Some of these results are doubtful; see the notes after them.", "values": {"magnetic_order": "ferromagnetic", "kind_of_order_is_decided_in_this_method": false, "net_moment_μB_per_formula_unit": 4.0, "magnetisation_T": 0.15, "site_moments_μB": {"Mn": 3.74, "Cl1": 0.05, "Cl2": -0.04}, "list_of_orders": [{"order": "parallel spins", "energy_meV_per_magnetic_atom": 0}, {"order": "spins opposed in all of the Mn–Mn pairs at 7.54 Å and half at 7.74 Å", "energy_meV_per_magnetic_atom": 0.1}, {"order": "spins opposed in half of the Mn–Mn pairs at 7.54 Å and half at 7.74 Å", "energy_meV_per_magnetic_atom": 0.4}, {"order": "spins opposed in none of the Mn–Mn pairs at 7.54 Å and all at 7.74 Å", "energy_meV_per_magnetic_atom": 0.6}]}, "structure": {"cell": {"a": 7.54, "c": 11.209}, "sites": [["Cs", "4d", 0, 0.5, 0.25], ["Rb", "2a", 0, 0, 0], ["Mn", "2b", 0, 0, 0.5], ["Cl", "4e", 0, 0, 0.2712], ["Cl", "8h", 0.2836, 0.2836, 0]], "relaxed_in": "r²SCAN+U+rVV10 (U = 1.7 eV on Mn)", "starting_structure": "a calculated one from the Open Quantum Materials Database"}, "ground_state": {"method": "r²SCAN+U+rVV10", "program": "dft", "energy_above_hull_meV_per_atom": 33}, "notes_on_the_results": {"notes": ["By their coarse meshes of k-points, the list's energies can be several meV off.", "The magnetic order is undecided, since the lowest states are too close to rank with confidence. One of them has opposed spins and no net moment, and the values are for another. The spins lie 7.5 Å or more apart and hardly couple, so they would be paramagnetic at all but the lowest temperatures.", "This is the lowest state found from four collinear starts. The list's distances and energies, per Mn, are from rougher runs with fewer k-points, on the structure relaxed from parallel spins. With the full k-points, and relaxed only where that promised a gain, the best other state lies within 0.1 meV per Mn of it. The gap depends on the order: in r²SCAN+U+rVV10 and on the same k-points, another state, with opposed spins and no net moment, has a gap that is 0.08 eV wider. In the rougher runs, an opposed order at +0.4 meV per Mn has a gap in r²SCAN+U+rVV10 that is 0.27 eV wider than parallel spins'.", "The electrons with a U may settle in several states, and this is the lowest that a search found in this cell."]}}